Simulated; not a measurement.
{"formula": "Rh2VGe", "space_group": "Pmmn", "property": "altermagnetism and spin splitting", "method": {"name": "r²SCAN", "program": "dft", "known_error": "Its classing of a given order agreed with a second analysis for all 137 antiferromagnets in our tests, so it is as sure as the calculated order and structure."}, "notes": ["In the calculated order, spins are opposed in half of the V–V pairs at 3.86 Å and in all at 4.42 Å. The real crystal's pattern can be another.", "The remaining notes are on the crystal's structure and ground state.", "r²SCAN can give a metal moments that are too large, or that the real one lacks, and can choose the wrong order."], "structure": {"origin_choice": 2, "cell": {"a": 4.424, "b": 5.458, "c": 4.537}, "sites": [["Rh", "4e", 0.25, 0.4997, 0.1905], ["V", "2a", 0.25, 0.25, 0.6766], ["Ge", "2b", 0.25, 0.75, 0.6917]], "relaxed_in": "r²SCAN", "starting_structure": "a calculated one from the Alexandria database"}, "values": {"is_altermagnet": false, "largest_spin_moment_within_a_sphere_μB": 1.23}, "ground_state": {"method": "r²SCAN", "program": "dft", "energy_above_hull_meV_per_atom": 57, "magnetic_order": "antiferromagnetic"}, "notes_on_the_results": {"notes": ["It isn't an altermagnet, since a translation takes one spin's atoms to the other's, which makes the two spins' bands the same at every k-point. None of the orders that were searched is one.", "The remaining notes are on the crystal's structure and ground state.", "The crystal lies 57 meV per atom above another structure of this formula, one built by analogy in space group I4/mmm."]}}